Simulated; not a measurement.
{"subject": "Diffusion of one Ta adatom on Cu(110)", "series": ["Adatoms on Cu(110), in which the adatom changes", "Ta adatoms on metals' fcc (110) faces, in which the substrate's metal changes"], "substrate": "The cell has Cu₈₄ and one adatom, in 10.07 × 10.68 Å at 90°, and is 23.1 Å high. It was cut from the fcc crystal (a = 3.561 Å in r²SCAN+rVV10), with close-packed rows along x, and its lowest 36 atoms are held. The clean slab was relaxed in each semilocal method, also from one random shake, which found nothing lower by over 0.02 eV. No other reconstruction was tried, whatever the real face does.", "method": {"r²SCAN+rVV10": "Plane-wave PAW in the DFT code, with a cutoff of 450 eV (the middle of a smooth one), 3 × 3 k-points centred on Γ, Gaussian smearing of 0.15 eV extrapolated to zero, and a dipole correction. Spin is collinear, with a free moment. Each site and saddle is converged to 0.03 eV/Å on DFT's own forces, and each saddle's DFT curvature along its path is negative or nearly zero, unless a doubt says otherwise. Forces had an SCF tolerance of 1e-6 eV an atom, which is looser than the default. Each energy had the default, and the program's search for lower electronic states.", "PBEsol": "Converged in the same way at its own lattice constant (+0.1%), with a cutoff of 420 eV. Its points began at r²SCAN+rVV10's, and it had no search of its own for other sites or paths.", "RPBE": "Converged in the same way at its own lattice constant (+3.2%), with a cutoff of 420 eV. Its points began at r²SCAN+rVV10's, and it had no search of its own for other sites or paths.", "search": "The learned potential PET-MAD-S v1.6.0, corrected to this case's 23 r²SCAN+rVV10 points, proposed the structures. From 7 unlike places it found 1 site and traced 2 paths between sites, and 2 exchanges with one surface atom, of which DFT followed the lowest if it came within about 0.6 eV of the hops. Every energy here is DFT's, but which sites a saddle joins, and the stability of each point in other directions, rest on that corrected potential.", "left_out": "The energies have no zero-point or thermal part, and no spin–orbit coupling. The cell is neutral, and the surface has no defects but those named."}, "known_errors": ["Against 87 measured barriers on flat faces, mostly of metals, r²SCAN+rVV10's median error is 26% (0.08 eV), more often too high than too low, which misses our mark of 20%. Between cases that share an adatom or a substrate and differ by over 0.1 eV, it has the right order in 169 of 186 pairs, with a mean error of 47% of the mean difference. The measurements have errors too, and those of different laboratories sometimes differ severalfold. On the 67 that all three have, the median errors are 25% in r²SCAN+rVV10, 26% in PBEsol and 19% in RPBE.", "Against 26 measured adsorption energies of metal atoms, nearly all on metals, r²SCAN+rVV10's median error is 26% (0.53 eV; always guessing the measured median gives 15%), and it binds too strongly in 21. That misses our mark of 10%.", "A harder search from other starts, begun on another potential, was made for 24 random cases of this sort. It changed none of 31 barriers by over 0.03 eV, and 2 more had a value in only one of the searches. Rearranged structures are only met by chance, and it met one over 0.1 eV below the usual search's lowest in 1 of those cases. In one its lowest site was 1.6 eV (20%) higher.", "In 15 random cases on flat metals, two more layers with a finer k-mesh and more vacuum changed barriers by a mean of 0.01 eV (2% of their mean size) and at most 0.03 eV, and adsorption energies by a mean of 0.04 eV (1% or less of their mean size) and at most 0.14 eV. In 1 case the larger cell gave no barrier. In one more the two cells' lowest sites were unlike structures, 2.8 eV apart.", "In 11 random cases on flat metals, a wider cell changed barriers by a mean of 0.01 eV (3% of their mean size) and at most 0.07 eV, and adsorption energies by a mean of 0.04 eV (1% of their mean size) and at most 0.11 eV. In one more the two cells' lowest sites were unlike structures, 1.1 eV apart."], "meanings": "An adsorption energy is from the clean slab and the free atom, and is negative where the atom binds. A barrier for hopping is the highest saddle on the lowest route that was found from the adatom's lowest site to a copy of it, less that site's energy. A structure counts as rearranged, and not as a site, if an atom of the slab has left its place, or if the adatom lies over 2 Å below where it would touch the slab from above (by covalent radii). In an exchange the adatom takes a surface atom's place, and that atom becomes the adatom. Its barrier also counts from the lowest site.", "doubts": ["Some of these results are doubtful; see the notes after them."], "energies_eV": {"barrier for hopping, in any other direction": {"r²SCAN+rVV10": 2.238, "PBEsol": 2.414, "RPBE": 2.02}, "barrier for exchange with a surface atom": {"r²SCAN+rVV10": 0.123, "PBEsol": 0.066, "RPBE": 0.047}, "adsorption energy": {"r²SCAN+rVV10": -5.263, "PBEsol": -5.929, "RPBE": -4.44}, "adsorption energy in the rearranged structure": {"r²SCAN+rVV10": -6.153}}, "not_found": ["The barrier for hopping in the easiest direction isn't given in r²SCAN+rVV10, PBEsol and RPBE, as r²SCAN+rVV10's lowest route shares its saddle with a downhill exchange, so the atom may be trapped on the way. That route's top lies 0.12, 0.07 and 0.05 eV above the site."], "agreement_between_methods": ["The adsorption energy spans 1.489 eV among these 3 methods, or 29% of their mean size.", "They agree on the sign of each energy that more than one of them gives."], "rates_per_second": {"about": "At 25, 100, 250 and 400 °C, for crossing one copy of that saddle from the site that its barrier counts from, by transition-state theory with no tunnelling or recrossing. Every method takes r²SCAN+rVV10's prefactors, which treat the adatom alone, on a held slab, as a quantum harmonic oscillator. The prefactors haven't been checked against measurements, and an error of 0.1 eV in a barrier changes a rate 49-fold at 25 °C and 5.6-fold at 400 °C.", "hopping, in any other direction": {"prefactor": "3.5e12, 3.5e12, 3.5e12, 3.5e12 (from vibrations of 2.1, 3.6 and 3.9 THz at the site, and 2.5 and 3.4 THz across the saddle)", "r²SCAN+rVV10": "5.2e-26, 2.1e-18, 9.5e-10, 6.1e-5", "PBEsol": "5.5e-29, 8.7e-21, 1.9e-11, 2.9e-6", "RPBE": "2.5e-22, 1.8e-15, 1.2e-7, 2.6e-3", "fastest_over_slowest": "4.6e6, 2.1e5, 6.2e3, 8.9e2"}, "exchange with a surface atom": {"prefactor": "3.5e12, 3.5e12, 3.5e12, 3.5e12 (assumed to be that for hopping in any other direction, so these rates may be tenfold off or more)", "note": "The barrier is under 3 kT from 25 °C in PBEsol and RPBE, and from 250 °C in r²SCAN+rVV10. The motion is then no longer by separate hops, and the rate is only a scale.", "r²SCAN+rVV10": "2.9e10, 7.6e10, 2.3e11, 4.1e11", "PBEsol": "2.7e11, 4.5e11, 8.0e11, 1.1e12", "RPBE": "5.6e11, 8.1e11, 1.2e12, 1.5e12", "fastest_over_slowest": "19, 11, 5.4, 3.7"}}, "routes_in_r²SCAN+rVV10": {"barrier for hopping, in any other direction": "The route runs across the close-packed rows. On the corrected potential the route has 1 move, of 3.6 Å, and advances by (0.0, 3.6) Å.", "barrier for exchange with a surface atom": "On the corrected potential the Cu atom that is pushed out ends 4.6 Å from where the adatom was, across the close-packed rows."}, "sites_and_saddles_in_r²SCAN+rVV10": {"lowest site": {"place": "a hollow of the trough", "nearest_neighbours_A": "1 Cu at 2.43, 2 Cu at 2.49, 1 Cu at 2.54, 1 Cu at 2.55", "height_over_the_clean_slab's_outermost_atom_A": 1.14, "most_displaced_atom_of_the_slab": "Cu, by 0.15 Å", "adatom's_Bader_charge_e": 0.79, "adatom's_Hirshfeld_moment_muB": 0.96, "cell's_moment_muB": 1.16, "change_in_the_work_function_eV": -0.34, "atoms_around_the_adatom_A": "Ta 0.00 0.00 0.00; Cu -0.15 0.00 -2.43; Cu 1.14 -1.93 -1.10; Cu 1.14 1.93 -1.10; Cu -1.38 1.84 -1.09; Cu -1.38 -1.84 -1.09; Cu 2.33 0.00 -2.13; Cu -2.64 0.00 -2.19; Cu 1.12 1.80 -3.58; Cu 1.12 -1.80 -3.58"}, "saddle of the hop in the easiest direction, whose barrier isn't given": {"energy_over_the_lowest_site_eV": 0.123, "nearest_neighbours_A": "1 Cu at 2.43, 1 Cu at 2.44, 1 Cu at 2.45, 1 Cu at 2.61, 1 Cu at 2.66, 1 Cu at 2.82", "height_over_the_clean_slab's_outermost_atom_A": 1.01, "most_displaced_atom_of_the_slab": "Cu, by 0.70 Å", "adatom's_Bader_charge_e": 0.8, "adatom's_Hirshfeld_moment_muB": 0.75, "cell's_moment_muB": 0.78, "change_in_the_work_function_eV": -0.27, "adatom's_rough_share_of_the_motion_along_the_path": 0.32, "atoms_around_the_adatom_A": "Ta 0.00 0.00 0.00; Cu 0.49 2.28 -0.71; Cu 0.51 -2.18 -0.97; Cu -0.80 -0.16 -2.31; Cu 1.66 -0.14 -2.01; Cu -1.93 1.57 -0.94; Cu -1.95 -1.82 -0.93; Cu 2.89 1.66 -0.94; Cu 2.96 -1.94 -0.96; Cu 0.47 1.66 -3.39; Cu -3.31 -0.13 -2.12; Cu 0.47 -1.96 -3.45"}, "saddle of the hop in another direction": {"energy_over_the_lowest_site_eV": 2.238, "place": "a short bridge, on a row", "nearest_neighbours_A": "2 Cu at 2.38", "height_over_the_clean_slab's_outermost_atom_A": 1.85, "most_displaced_atom_of_the_slab": "Cu, by 0.16 Å", "adatom's_Bader_charge_e": 0.53, "adatom's_Hirshfeld_moment_muB": 2.53, "cell's_moment_muB": 2.97, "change_in_the_work_function_eV": -0.48, "adatom's_rough_share_of_the_motion_along_the_path": 0.91, "atoms_around_the_adatom_A": "Ta 0.00 0.00 0.00; Cu 1.41 0.00 -1.91; Cu -1.41 0.00 -1.92; Cu 0.00 1.75 -2.94; Cu 0.00 -1.75 -2.94; Cu 1.26 3.55 -1.83; Cu -1.26 3.55 -1.83; Cu -1.26 -3.55 -1.83; Cu 1.26 -3.55 -1.83; Cu -3.81 0.00 -1.84; Cu 3.81 0.00 -1.84"}, "end of the exchange": {"nearest_neighbours_A": "1 Cu at 2.55, 2 Cu at 2.56, 2 Cu at 2.57, 1 Cu at 2.58, 2 Cu at 2.59", "height_over_the_clean_slab's_outermost_atom_A": 0.14, "most_displaced_atom_of_the_slab": "Cu, by 2.63 Å, with its neighbours 2 Cu at 2.41, 1 Cu at 2.42, 1 Cu at 2.55, 1 Ta at 2.56 Å", "place": "in the place of the atom that it pushed out", "adatom's_Bader_charge_e": 1.06, "adatom's_Hirshfeld_moment_muB": 0.0, "change_in_the_work_function_eV": -0.08, "atoms_around_the_adatom_A": "Ta 0.00 0.00 0.00; Cu 1.29 -1.78 -1.29; Cu -1.27 1.80 -1.29; Cu -1.53 -1.77 1.04; Cu 1.29 1.81 -1.29; Cu 0.01 0.01 -2.57; Cu 2.57 0.01 -0.15; Cu -2.58 0.09 -0.09; Cu -1.27 -1.79 -1.37; Cu -0.03 -3.50 -0.08; Cu 0.00 3.53 -0.13; Cu -2.53 0.02 -2.58; Cu 2.53 0.01 -2.60"}}, "clean_surface": {"work_function_eV": {"r²SCAN+rVV10": 4.44, "PBEsol": 4.48, "RPBE": 4.18}, "top_layer's_d_band_centre_from_the_Fermi_level_eV": {"r²SCAN+rVV10": {"Cu": -2.43}}}, "free_atom": {"moment_muB": {"r²SCAN+rVV10": 3.0, "PBEsol": 3.0, "RPBE": 3.0}}, "notes_on_the_results": {"doubts": ["The search met a structure in which the atom has gone beneath the surface, or displaced or reacted with its atoms, and which is 0.89 eV lower in r²SCAN+rVV10. So any barriers are those of a metastable adatom. In r²SCAN+rVV10 that structure is the exchange's end."]}, "run_times": ["r²SCAN+rVV10 relaxation of a bulk metal in the DFT code (1 atoms): 8 s on 8 vCPUs (AMD EPYC).", "r²SCAN+rVV10 relaxation of a clean slab (84 atoms): 425 s on 16 vCPUs (AMD EPYC).", "search for sites and paths on the learned potential PET-MAD-S v1.6.0 (85 atoms): 468 s on 8 vCPUs (AMD EPYC).", "r²SCAN+rVV10 single points that steer the search in the DFT code, 3 runs (85 atoms): 284 to 577 s each on 16 vCPUs (AMD EPYC, Intel Xeon).", "search for sites and paths on the learned potential PET-MAD-S v1.6.0, corrected to the DFT points so far, 2 runs (85 atoms): 518 to 717 s each on 8 vCPUs (AMD EPYC).", "r²SCAN+rVV10 points that settle a minimum, and its search for lower states, in the DFT code, 2 runs (85 atoms): 688 to 779 s each on 16 vCPUs (Intel Xeon).", "r²SCAN+rVV10 points that settle a saddle, and its search for lower states, in the DFT code, 3 runs (85 atoms): 1,208 to 2,084 s each on 16 vCPUs (AMD EPYC, AMD EPYC 9755, Intel Xeon 6975P-C).", "r²SCAN+rVV10 single point of a clean slab, with the search for lower states, in the DFT code (84 atoms): 434 s on 16 vCPUs (AMD EPYC).", "r²SCAN+rVV10 states of a free atom in the DFT code (1 atoms): 49 s on 8 vCPUs (AMD EPYC).", "r²SCAN+rVV10 single points for the adatom's vibrations in the DFT code, 2 runs (85 atoms): 968 to 4,409 s each on 16 vCPUs (Intel Xeon).", "PBEsol relaxation of a bulk metal in the DFT code (1 atoms): 7 s on 8 vCPUs (AMD EPYC).", "PBEsol relaxation of a clean slab, 2 runs (84 atoms): 30 to 245 s each on 16 vCPUs (AMD EPYC).", "PBEsol single point of a clean slab, with the search for lower states, in the DFT code (84 atoms): 241 s on 16 vCPUs (AMD EPYC).", "PBEsol states of a free atom in the DFT code (1 atoms): 16 s on 8 vCPUs (AMD EPYC).", "PBEsol points that settle a minimum, and its search for lower states, in the DFT code (85 atoms): 589 s on 16 vCPUs (AMD EPYC).", "PBEsol points that settle a saddle, and its search for lower states, in the DFT code, 2 runs (85 atoms): 722 to 1,163 s each on 16 vCPUs (Intel Xeon).", "RPBE relaxation of a bulk metal in the DFT code (1 atoms): 6 s on 8 vCPUs (AMD EPYC).", "RPBE relaxation of a clean slab, 2 runs (84 atoms): 29 to 254 s each on 16 vCPUs (AMD EPYC).", "RPBE single point of a clean slab, with the search for lower states, in the DFT code (84 atoms): 245 s on 16 vCPUs (AMD EPYC).", "RPBE states of a free atom in the DFT code (1 atoms): 17 s on 8 vCPUs (AMD EPYC).", "RPBE points that settle a minimum, and its search for lower states, in the DFT code (85 atoms): 527 s on 16 vCPUs (AMD EPYC).", "RPBE points that settle a saddle, and its search for lower states, in the DFT code, 2 runs (85 atoms): 743 to 838 s each on 16 vCPUs (AMD EPYC)."]}